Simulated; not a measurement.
{"formula": "AgScSe2", "space_group": "Cm", "property": "electric field gradients and quadrupole couplings", "method": {"name": "r²SCAN", "program": "dft", "known_error": "In our tests on 74 crystals, 83 quadrupole couplings of various elements lay typically 10% from the measured ones, and within 25% four times in five, though small ones can be far off."}, "notes": ["The gradients are for atoms at rest. Vzz is the tensor's principal value of largest size. A coupling is the size of eQVzz/h, for the isotope's tabulated quadrupole moment Q (Stone, IAEA, INDC(NDS)-0833, 2021). A site's number counts its element's sites in the structure's order.", "The remaining notes are on the crystal's structure and ground state.", "r²SCAN puts Cu's and Ag's filled d levels too high, so such a compound's gap is typically 0.6 to 1.1 eV too narrow, and can close."], "caution": "Some of these results are doubtful; see the notes after them.", "values": {"sites": {"Ag1": {"Vzz_1e21_V_per_m2": 8.03, "asymmetry": 0.04}, "Ag2": {"Vzz_1e21_V_per_m2": 6.98, "asymmetry": 0.15}, "Sc1": {"Vzz_1e21_V_per_m2": 1.87, "asymmetry": 0.99, "isotope": "45Sc", "quadrupole_coupling_size_MHz": 9.97, "highest_NQR_line_MHz": 1.91}, "Sc2": {"Vzz_1e21_V_per_m2": -2.0, "asymmetry": 0.5, "Vzz_axis": "towards a neighbouring Se", "isotope": "45Sc", "quadrupole_coupling_size_MHz": 10.7, "highest_NQR_line_MHz": 2.23}, "Se1": {"Vzz_1e21_V_per_m2": 8.99, "asymmetry": 0.06}, "Se2": {"Vzz_1e21_V_per_m2": 6.35, "asymmetry": 0.82}, "Se3": {"Vzz_1e21_V_per_m2": 8.39, "asymmetry": 0.91}, "Se4": {"Vzz_1e21_V_per_m2": 7.25, "asymmetry": 0.69}}}, "structure": {"cell": {"a": 12.989, "b": 5.323, "c": 5.575, "beta": 114.27}, "sites": [["Ag", "2a", 0, 0, 0], ["Ag", "2a", 0.2258, 0, 0.9251], ["Sc", "2a", 0.4555, 0, 0.5814], ["Sc", "2a", 0.703, 0, 0.2912], ["Se", "2a", 0.227, 0, 0.4041], ["Se", "2a", 0.4737, 0, 0.0843], ["Se", "2a", 0.6827, 0, 0.7936], ["Se", "2a", 0.93, 0, 0.4801]], "relaxed_in": "r²SCAN", "starting_structure": "a calculated one from the Alexandria database"}, "ground_state": {"method": "r²SCAN", "program": "dft", "energy_above_hull_meV_per_atom": 52, "magnetic_order": "none"}, "notes_on_the_results": {"notes": ["Where the asymmetry is near 1, Vzz's sign and axis say little.", "The remaining notes are on the crystal's structure and ground state.", "Another structure of this formula, one from the Materials Project in space group P-3m1, lies 52 meV per atom below the crystal."]}, "run_times": {"this_property": ["r²SCAN single point with electric field gradients (8 atoms, 240 k-points): 36 s on 4 vCPUs (Intel Xeon)."]}}